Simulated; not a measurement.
{"formula": "Hf3GeN2", "space_group": "P6_3/mmc", "property": "orbital make-up of the electronic states", "method": {"name": "r²SCAN, with Löwdin's projections of the states", "program": "our DFT code", "known_error": "In our tests on 61 crystals, our DFT code and VASP agreed within 0.05 eV on a centre and 1 point on a share nine times in ten, but another choice of orbitals often changes a share by 10 to 60% of itself, and typically moves a centre by 0.1 eV, or by 0.3 for an early metal's d and 0.7 for a metal's p."}, "notes": ["Our DFT code projects the states on free atoms' orbitals, made orthogonal by Löwdin's method, and our own script averages over energy, so counts and shares are approximate.", "A shell's centre is the mean energy of the middle 80% of its filled states, over all its element's atoms, and its marks are the means around their 10% and 90% points. Its count includes its share of the bonds, so a formally empty shell has one too.", "What a shell has below the lowest energy that is counted, as in the 2s bands of N, O and F, is left out, so its count can be short.", "Energies are from the Fermi level, and states are counted down to −12 eV, or −17 for Ge 4s. A shell may have gaps between its marks, so its centre is a mean and needn't be a level. Weight in a distant band can pull a mark far out, and the centre too.", "Densities of states are of both spins, and are converged to about 5%, except beside narrow peaks and in dips. Those at the Fermi level are averaged over about 0.1 eV, so beside a steep edge they take in its tail.", "The rest of the states lies in shells that aren't named, such as most elements' outer s, or in no orbital, as between the atoms. Most metals' empty p shells aren't projected on, so their neighbours' counts and shares take in part of that weight.", "These states are calculated without spin–orbit coupling, which would split Hf 5d."], "values": {"filled_shells": {"Hf 5d": {"electrons_per_atom": 2.7, "centre_eV": -3.82, "lower_mark_eV": -7.5, "upper_mark_eV": -0.6}, "Ge 4s": {"electrons_per_atom": 1.4, "centre_eV": -9.21, "lower_mark_eV": -11.4, "upper_mark_eV": -5.2}, "Ge 4p": {"electrons_per_atom": 2.7, "centre_eV": -3.64, "lower_mark_eV": -7.3, "upper_mark_eV": -1.6}, "N 2p": {"electrons_per_atom": 4.1, "centre_eV": -5.88, "lower_mark_eV": -7.4, "upper_mark_eV": -4.1}}, "states_at_the_fermi_level_per_eV_per_atom": 0.28, "mean_states_per_eV_per_atom_in_ranges_from_the_fermi_level": {"−1.5 to 0 eV": 0.31, "−0.3 to 0 eV": 0.28, "0 to 0.3 eV": 0.29, "0 to 1.5 eV": 0.43}, "shares_at_the_fermi_level_percent": {"Hf 5d": 70, "Ge 4p": 13, "N 2p": 9, "Ge 4s": 3, "the rest": 5}, "states_at_the_fermi_level_per_eV_per_atom_of_its_element": {"Hf 5d": 0.39, "Ge 4s": 0.043, "Ge 4p": 0.21, "N 2p": 0.079}}, "structure": {"cell": {"a": 3.182, "c": 19.034}, "sites": [["Hf", "2a", 0, 0, 0], ["Hf", "4f", "1/3", "2/3", 0.138], ["Ge", "2b", 0, 0, 0.25], ["N", "4f", "1/3", "2/3", 0.5673]], "relaxed_in": "r²SCAN", "starting_structure": "a calculated one from the Open Quantum Materials Database"}, "ground_state": {"method": "r²SCAN", "program": "our DFT code", "energy_above_hull_meV_per_atom": 97, "magnetic_order": "none"}, "notes_on_the_results": {"notes": ["Within 1.5 eV of the Fermi level the density of states, per eV and atom and averaged over about 0.1 eV, is highest (0.62) at +1.25 eV. Within 1.5 eV of the Fermi level it is lowest (0.20) at the lower end of that range."]}, "run_times": {"this_property": ["Our DFT code, r²SCAN single point with density of states (12 atoms, 507 k-points, 2,304-point k-mesh for the density of states): 26 s on 16 vCPUs (AMD EPYC)."]}}